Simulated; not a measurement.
{"formula": "BaPd4B", "space_group": "Pnma", "property": "surface energy and work function", "of": {"face": "(1 0 0)", "termination": "Pd, with PdB at 0.24 Å beneath it as cut"}, "method": {"name": "r²SCAN on a slab", "program": "dft", "known_error": "In our r²SCAN tests, work functions were 0.2 eV too low on average and up to 0.7 (37 faces of 16 crystals), and five elements' mean surface energies within 21% of measurement; compounds' are untested."}, "notes": ["The surface stress is rough: in our test on one face of a metal, it went from 0.8 to 1.9 N/m with the mesh and the thickness.", "The cut breaks 20.6 Ba–Pd (3.11 to 3.64 Å), 17.6 Pd–Pd (2.72 to 2.84 Å), 5.9 Pd–B (2.15 Å) and 2.9 Ba–Ba (3.70 Å) bonds per nm², besides 2.9 Ba–B (3.63 Å) contacts, for the two new faces together.", "The slab is bare and stoichiometric. A learned potential (PET-OMat) chose its cut and starting positions, from which r²SCAN relaxed it. A reconstruction may have been missed, and no other thickness was tried."], "values": {"surface_energy_J_per_m2": 1.2, "work_function_eV": 3.39, "tensile_surface_stress_averaged_over_directions_N_per_m": 1.2, "outer_atoms_move_out_from_slab_middle_A": {"Pd": -0.04}}, "structure": {"cell": {"a": 6.14, "b": 5.642, "c": 12.064}, "sites": [["Ba", "4c", 0.1862, 0.25, 0.1645], ["Pd", "4c", 0.1077, 0.25, 0.7323], ["Pd", "4c", 0.4364, 0.25, 0.5595], ["Pd", "8d", 0.1664, 0.506, 0.4185], ["B", "4c", 0.097, 0.25, 0.5517]], "relaxed_in": "r²SCAN", "starting_structure": "a calculated one from the Materials Project", "slab": {"atoms": 48, "thickness_A": 12.3, "surface_cell": {"a": 5.64, "b": 12.06, "gamma": 90.0}}}, "ground_state": {"method": "r²SCAN", "program": "dft", "energy_above_hull_meV_per_atom": 0, "magnetic_order": "none"}, "notes_on_the_results": {"notes": ["Another cut of this face gives 1.23 J/m²."]}, "run_times": {"this_property": ["The learned potential PET-OMat, first guess at the structure, which DFT may not use (24 atoms): 10 s on 4 vCPUs (AMD EPYC).", "The learned potential PET-OMat, screening and relaxations of candidate slabs, 4 runs: from 88 s (at most 112 atoms, 1 face) to 4.8 min (at most 112 atoms, 12 faces) on 16 vCPUs (AMD EPYC), summing to 12 min.", "r²SCAN relaxation in a fixed cell, 4 runs (cell with vacuum): from 38 s (24 atoms, 42 k-points, 4 steps) to 73 s (48 atoms, 21 k-points, 5 steps) on 16 vCPUs (AMD EPYC), summing to 3.7 min.", "r²SCAN single point, 7 runs: from 41 s (24 atoms, 90 k-points, cell with vacuum) to 89 s (48 atoms, 50 k-points, cell with vacuum) on 16 vCPUs (AMD EPYC), summing to 7.0 min.", "Together these used 6.0 vCPU-hours.", "These runs were for 4 cuts of its faces together."]}}